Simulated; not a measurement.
{"material": "amorphous Al₅₆Ti₂₉Sc₁₅ oxide", "nominal_atomic_percent": {"Al": 21.17, "O": 62.19, "Sc": 5.67, "Ti": 10.96}, "how_its_cells_were_made": "The learned potential PET-MAD-S 1.6 cooled 6 melts of about 100 atoms (starting temperature 3200 to 4000 K) at 70 to 87 K/ps, with its pressure corrected to DFT's, to 45% of their starting temperature, and then to 300 K in a few ps. VASP, in r²SCAN+rVV10 without spin, then relaxed each glass's atoms and volume at 0 K. Springs kept the hot anions from pairing. So fast a quench leaves more disorder than a real glass has, and the composition may really crystallise or unmix.", "cell": "Number 3 of 6. One cell's values scatter about the glass's.", "atoms_in_the_cell": {"Al": 20, "O": 61, "Sc": 6, "Ti": 11}, "structure": {"method": "A learned potential's quench, last relaxed in r²SCAN+rVV10 by our DFT code.", "cubic_cell_side_angstrom": 10.225, "positions_angstrom": {"Al": [[2.57, 1.23, 0.54], [9.44, 4.17, 7.7], [2.31, 5.0, 5.26], [3.69, 0.78, 5.12], [8.32, 1.9, 9.38], [8.17, 9.28, 9.36], [6.24, 7.63, 8.29], [4.86, 3.83, 5.56], [0.65, 2.16, 5.73], [4.48, 7.11, 6.22], [0.26, 9.55, 1.07], [0.62, 0.15, 8.53], [4.86, 8.44, 3.55], [1.86, 3.03, 2.92], [7.94, 2.33, 5.65], [9.21, 9.52, 5.48], [6.23, 10.1, 6.06], [9.7, 4.75, 4.63], [6.46, 2.95, 0.58], [4.1, 5.17, 2.87]], "O": [[7.98, 7.61, 8.88], [2.98, 4.96, 8.74], [3.89, 0.18, 10.05], [6.56, 1.59, 9.57], [3.56, 9.71, 3.87], [7.92, 9.64, 0.87], [2.71, 4.41, 3.63], [3.58, 7.26, 0.02], [0.65, 9.01, 4.62], [10.11, 8.73, 9.64], [9.75, 8.17, 2.02], [7.04, 1.28, 6.82], [4.0, 5.41, 5.7], [7.76, 2.78, 3.8], [10.01, 8.64, 6.92], [4.48, 0.25, 6.67], [8.26, 5.84, 4.91], [7.59, 8.97, 6.33], [2.87, 7.66, 5.65], [3.72, 4.82, 1.2], [8.27, 8.71, 4.07], [9.03, 0.5, 8.67], [8.92, 5.8, 7.73], [0.65, 3.89, 8.62], [9.35, 4.98, 2.85], [7.86, 6.74, 1.5], [1.77, 3.63, 6.17], [9.33, 3.53, 6.06], [4.13, 3.08, 7.14], [2.6, 1.55, 2.29], [5.67, 1.87, 1.78], [8.09, 3.46, 8.59], [3.91, 6.97, 2.96], [5.47, 3.82, 9.53], [2.7, 2.61, 9.7], [9.34, 1.07, 5.45], [0.44, 3.1, 4.06], [8.34, 2.37, 0.83], [4.35, 2.35, 4.62], [6.97, 4.49, 1.21], [6.2, 0.63, 4.41], [1.45, 6.2, 1.55], [1.11, 1.59, 7.46], [9.81, 5.87, 10.13], [4.45, 7.89, 7.82], [0.81, 5.92, 5.03], [0.08, 0.52, 2.52], [1.0, 0.62, 0.01], [5.91, 6.36, 9.46], [1.95, 1.13, 4.91], [6.42, 7.04, 3.56], [0.84, 3.35, 1.51], [5.81, 9.05, 2.18], [1.23, 6.72, 7.6], [6.25, 9.32, 8.98], [5.38, 8.43, 5.25], [6.24, 6.65, 6.72], [5.46, 4.33, 3.63], [2.16, 9.5, 8.06], [1.94, 9.08, 1.78], [6.52, 3.54, 6.03]], "Sc": [[7.69, 5.56, 9.8], [1.5, 4.54, 0.08], [5.97, 2.7, 7.86], [7.26, 5.25, 3.04], [5.81, 0.04, 0.55], [9.44, 2.42, 2.42]], "Ti": [[3.85, 9.56, 8.3], [1.63, 10.13, 3.47], [9.92, 7.21, 8.39], [1.17, 7.61, 5.95], [7.68, 8.4, 2.34], [4.37, 5.33, 9.79], [2.37, 3.11, 7.96], [2.77, 7.44, 1.5], [9.81, 6.39, 1.68], [5.95, 2.19, 3.56], [7.22, 7.34, 5.26]]}}, "density": {"method": "The volume that VASP's r²SCAN+rVV10 gave after the learned potential's quench.", "known_error": "It was 4% from the measured density (root mean square) in 45 oxide glasses and dense films.", "g_per_cm3": 3.59}, "thermal_conductivity": {"method": "Calculated by the harmonic theory of Allen and Feldman, in r²SCAN+rVV10 without spin, by our plane-wave PAW DFT code. That relaxed the cell's atoms again at its volume, to 0.003 eV/Å, and found its force constants by perturbation theory, at 500 eV and Γ. They were interpolated to 4×4×4 wavevectors, with the long-ranged forces of the Born charges. A mode's diffusivity sums its couplings to the others by the heat flux, and we gave that sum's delta function a Gaussian's standard deviation of 1.4 meV, which is four spacings of the lower half of the modes. The modes have Bose–Einstein statistics, and the structure is frozen at every temperature. Anharmonicity, the long free paths of sound waves, any electrons' heat and a film's interfaces are left out.", "known_error": "It usually reads low, and it failed its check on films. For about 55 bulk oxide glasses at room temperature, it gave a median 0.8 of the measured value, and 0.65 to 1.1 for eight in ten. About a quarter of those were measured as diffusivities, which we multiplied by our own heat capacities. For 19 oxide and nitride films the median was 0.8 too, but that range was 0.5 to 1.6, and it predicted the changes between one laboratory's films no better than assuming none. In–Zn and In–Ga–Zn oxides read 0.45 to 0.75, and no oxide of Hf or Zr could be checked. Other temperatures are nearly unchecked, and the cold values can be much lower still, as Si₃N₄'s was at 100 K.", "at_300_k_w_per_m_k": 1.35, "along_x_y_and_z_at_300_k_w_per_m_k": [1.46, 1.25, 1.35], "by_temperature_w_per_m_k": {"100 K": 0.545, "150 K": 0.842, "200 K": 1.07, "250 K": 1.23, "300 K": 1.35, "400 K": 1.5, "500 K": 1.59, "600 K": 1.64}}, "dielectric_response": {"method": "Perturbation theory in r²SCAN+rVV10 by our DFT code, on a shifted 2×2×2 mesh, with the ions' part from the harmonic modes at Γ. One soft mode can dominate that part in a cell.", "known_error": "These weren't themselves checked against measurements. In 356 oxide cells both constants were a median 2% above those of a method in VASP, whose static constant erred by about 25% against measured oxides. That one was 1.6 to 1.8 times too high for five of nine films with much La or Zr, and only 0.4 to 0.6 of the four highest measured constants, those of Nb₂O₅, SrTa₂O₆, LaLuO₃ and a bismuth borate.", "electronic_dielectric_constant": 3.87, "static_dielectric_constant": 17.3, "mean_born_charges_e": {"Al": 3.08, "O": -2.16, "Sc": 3.74, "Ti": 4.33}}, "run_times": ["r²SCAN+rVV10 relaxation, perturbation theory with a field and Allen–Feldman sums in our DFT code (98 atoms): 260 s on 16 vCPUs (AMD EPYC)."]}